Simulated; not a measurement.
{"formula": "Ta4FeGe", "space_group": "P4/mcc", "property": "relaxed structure and formation energy", "method": {"name": "r²SCAN", "program": "our DFT code", "known_error": "On magnetic metals in our tests, it missed measured formation enthalpies by 0.08 eV per atom and volumes by 2% on average. Its competing phases and elements may have used any of our builds. Put on one zero, their energies agreed within 0.13 meV per atom in nine of ten, but about one magnetic run in fifty ended in another state."}, "notes": ["A learned potential took the relaxation's first steps, and DFT finished it. No distortion of lower symmetry was looked for, except any that an order of spins or orbitals brings, so the crystal may be unstable against one.", "The values with spin–orbit coupling rest on a further run, with no atom moved and the spins started along c. All the others leave it out. In our tests on six compounds, our DFT code and VASP differed by 0.01 eV per atom on average in the coupling's effect on the formation energy.", "The hull is built from a list of measured and predicted phases of these elements, in the same method. Most of those were relaxed by a learned potential and then loosely by DFT, which in a few left the potential's cell as it was.", "In our tests the cohesive energies of 22 transition metals missed by 0.4 eV per atom on average, and a compound carries its elements' errors in proportion.", "The states at the Fermi level are averaged over about 0.1 eV.", "The formation energy is relative to bcc Ta, ferromagnetic bcc Fe and diamond Ge.", "Our list of phases has no other structure of this formula, so none was compared.", "r²SCAN puts the magnetic metals Cr, Fe and Co too low in energy beside many of their compounds, so one that has been made can seem unstable, most of all where that element is among its competing phases. In our tests, the formation energies of CoSb, Co₂P, Zr₂Co, HfCo₂, FeGe, FeSi and Cr₃Si lay about 0.1 to 0.2 eV per atom above measured ones, but those of Pt's alloys with Cr or Fe (CrPt₃, FePt, FePt₃ and Fe₃Pt) lay about as far below.", "r²SCAN can give a metal moments that are too large, or that the real one lacks, and can choose the wrong order."], "values": {"formation_energy_eV_per_atom": -0.205, "energy_above_hull_meV_per_atom": 44, "cohesive_energy_eV_per_atom": 6.93, "band_gap_eV": 0.0, "states_at_fermi_level_per_eV_per_atom": 0.57, "unenhanced_sommerfeld_coefficient_mJ_per_K2_per_mol_of_atoms": 1.34, "density_g_per_cm3": 14.45, "volume_Å3_per_atom": 16.33, "magnetic_order": "antiferromagnetic", "kind_of_order_is_decided_in_this_method": true, "net_moment_μB_per_formula_unit": 0.0, "formation_energy_with_spin_orbit_eV_per_atom": -0.216, "band_gap_with_spin_orbit_eV": 0.0, "states_at_fermi_level_with_spin_orbit_per_eV_per_atom": 0.61, "dimensions_of_bonding": 3, "is_polar": false, "nearest_neighbours_Å": {"Fe–Fe": 2.51, "Ge–Ge": 2.51, "Ta–Fe": 2.59}, "neighbours": {"Ta": "2 Fe at 2.59 Å, 2 Ge at 2.75 Å and 11 Ta at 2.81 to 3.46 Å", "Fe": "2 Fe at 2.51 Å and 8 Ta at 2.59 Å", "Ge": "2 Ge at 2.51 Å and 8 Ta at 2.75 Å"}, "lowest_mixture_of_other_formulas": [{"formula": "Ta3Ge", "space_group": "P4_2/n", "share_of_atoms": 0.667, "formation_energy_eV_per_atom": -0.329, "structure_is_from": "the Materials Project"}, {"formula": "Ta7Fe6", "space_group": "R-3m", "share_of_atoms": 0.167, "formation_energy_eV_per_atom": -0.089, "structure_is_from": "the Materials Project"}, {"formula": "Ta6Fe7", "space_group": "R-3m", "share_of_atoms": 0.167, "formation_energy_eV_per_atom": -0.094, "structure_is_from": "the Materials Project"}], "energy_above_that_mixture_meV_per_atom": 44}, "structure": {"cell": {"a": 6.252, "c": 5.012}, "sites": [["Ta", "8m", 0.1478, 0.3302, 0], ["Fe", "2a", 0, 0, 0.25], ["Ge", "2c", 0.5, 0.5, 0.25]], "relaxed_in": "r²SCAN", "before_relaxation": {"source": "a calculated one, made by putting other elements into a structure from the Materials Project or the Crystallography Open Database and relaxing it with the learned potential PET-OMat", "space_group": "P4/mcc", "cell": {"a": 6.212, "c": 5.138}, "sites": [["Ta", "8m", 0.148, 0.3263, 0], ["Fe", "2a", 0, 0, 0.25], ["Ge", "2c", 0.5, 0.5, 0.25]]}}, "notes_on_the_results": {"notes": ["The relaxed crystal is itself among the listed phases, one from Alexandria."]}, "run_times": {"relaxation_and_ground_state": ["Our DFT code, r²SCAN single point, 11 runs (12 atoms): from 13 s (250 k-points, light settings) to 40 s (250 k-points, spin-polarised, light settings) on 4 vCPUs (AMD EPYC), summing to 4.6 min.", "Our DFT code, r²SCAN single point, 18 runs (spin-polarised): from 12 s (24 atoms, 90 k-points, light settings) to 59 s (24 atoms, 128 k-points, light settings) on 16 vCPUs (AMD EPYC), summing to 8.5 min.", "Our DFT code, r²SCAN relaxation, 12 runs (spin-polarised): from 10 s (12 atoms, 180 k-points, 2 steps) to 79 s (24 atoms, 5×5×5 k-mesh, 7 steps) on 16 vCPUs (AMD EPYC), summing to 8.1 min.", "Our DFT code, r²SCAN single point (12 atoms, 250 k-points, spin-polarised, light settings): 4.2 min on 4 vCPUs (AMD EPYC).", "Our DFT code, r²SCAN single point with band energies (24 atoms, 216 k-points, bands at 107 k-points, spin-polarised): 92 s on 16 vCPUs (AMD EPYC).", "Our DFT code, r²SCAN single point with density of states (24 atoms, 64 k-points, 512-point k-mesh for the density of states, spin-polarised): 49 s on 16 vCPUs (AMD EPYC).", "Our DFT code, r²SCAN+SOC single point with density of states (24 atoms, 64 k-points, 512-point k-mesh for the density of states): 3.5 min on 16 vCPUs (AMD EPYC).", "Together these used 6.6 vCPU-hours."]}}